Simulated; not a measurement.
{"reaction": "TeH(SH) → Te + H2S", "what": "Reductive elimination of H–SH from hydrido(sulfanyl)tellurium, in the gas", "ligands": {"SH": "sulfanyl"}, "about": "Each species is calculated as one uncharged molecule in vacuum, in its lowest form found, whatever its form in a real solid, liquid or vapour. Molecules are chosen to fill series, and some have never been made.", "series": ["Reductive elimination of H–SH from MH(SH), in the gas", "Reductive elimination of H–X from TeHX, in the gas"], "method": {"program": "The DFT code, in Gaussian basis sets, with all electrons and scalar relativity (X2C).", "structures": "Shapes, conformers and spins were searched with the learned potential OrbMol-v2. The lowest few of each spin were then relaxed in PBE0-D3(BJ), which also gave the harmonic vibrations. That used x2c-TZVPPall on C and H, and the energies' basis on other atoms.", "energies": "Single points on those structures, each with a search for lower electronic states, in x2c-TZVPPall (quadruple zeta from K on) with added diffuse functions, and with no counterpoise correction. Open shells are unrestricted, and so is a singlet where that lowers it. Each species has the spin that is lowest in ωB97M-V, which is the main method. ωB97M(2) is a double hybrid.", "CCSD(T)": "On restricted Hartree–Fock orbitals, in x2c-TZVPPall, plus MP2's change on going to x2c-QZVPPall with added diffuse functions. Hf to Hg instead have cc-pwCVTZ-PP and cc-pwCVQZ-PP, with core potentials. The valence is correlated, with any shells just under it, and the rest is frozen. It isn't extrapolated to a complete basis.", "thermal_terms": "An ideal gas at 1 bar, of rigid rotors with PBE0-D3(BJ)'s unscaled harmonic vibrations. The entropy of modes under about 100 cm⁻¹ is damped by Grimme's formula. Only one conformer counts, so entropies and free energies of floppy molecules are rough. All the methods share these terms, and the spin–orbit shift.", "charges_and_bond_orders": "Intrinsic charges and spin populations come from the DFT code's own form of intrinsic atomic orbitals, and bond orders are Wiberg–Mayer indices in similar orbitals.", "spin_orbit_coupling": "Only degenerate radicals' first-order lowering is counted, from their PBE0 orbitals, or for a free atom from the DFT code's built-in PBE atom."}, "check_against_measurements": "This reaction counts as unchecked, as the check had too few cases like it. On 16 measured enthalpies of reductive elimination (of H2, CH4, SiH4 or a halogen, mostly from groups 13 and 14), ωB97M-V is off by a mean of 11 kJ/mol (3.7%), and passes the marks that were set beforehand.", "check_of_the_search": "Of 139 random reactions that were searched again, with 2.5 times the effort and other random starts, 0 of 263 species and 2 of 32 saddles came out over 4 kJ/mol lower. The largest fall in a barrier was 41 kJ/mol (13%). The reaction enthalpies moved by a mean of 0.1 kJ/mol (0.04%). That leaves out 1 whose repeat hadn't ended.", "doubts": ["Te has a degenerate ground state, whose spin–orbit lowering (about 27 kJ/mol to first order) is treated only roughly, and may be missed in part or wholly. Every method shares that error."], "products_less_reactants": {"enthalpy_at_298_K_kJ_per_mol": {"ωB97M-V": 101.4, "PBE0-D3(BJ)": 118.0, "r²SCAN-D4": 112.6, "ωB97M(2)": 108.3, "CCSD(T)": 102.9}, "agreement": "The 5 values agree on its sign. They span 17 kJ/mol, or 16% of ωB97M-V's.", "its_parts_kJ_per_mol": {"ωB97M-V electronic energy": 126.2, "spin–orbit shift": -26.6, "PBE0-D3(BJ) zero-point energy": -2.0, "heating to 298 K": 3.9}, "PBE0-D3(BJ)_entropy_at_298_K_J_per_mol_K": 102, "ωB97M-V_Gibbs_energy_at_1_bar_kJ_per_mol": {"298 K": 71, "500 K": 50, "700 K": 30}, "D3(BJ)_dispersion's_part_of_PBE0's_value_kJ_per_mol": 5.7}, "barrier": {"path": "One step, in the reactant's spin, in which a hydrogen moves from the centre to the ligand, which leaves. No other mechanism was searched, and one may be faster. No saddle in the product's spin was searched, nor the crossing to it, so the real rate may be higher or lower by powers of ten.", "search": "It's the lowest found in 16 tries with the learned potential OrbMol-v2, refined in PBE0-D3(BJ). It was followed downhill to both sides in PBE0-D3(BJ) too.", "check_against_measurements": "This reaction counts as unchecked, as the check had too few cases like it. A check on 9 measured activation energies (of β-hydride elimination from alkyls of B, Al and Ga, and of the decay of SiH4, Si2H6 and GeH4) missed its marks, as only 5 gave a saddle in PBE0. With ωB97M-V added for such saddles, 9 of the same cases give one, and ωB97M-V is off by a mean of 10 kJ/mol (6.3%), and most on Si2H6, whose saddle lies under its products. Its changes between like molecules are 83% off, and too few are clear for a verdict.", "notes": ["The saddle is a singlet, and leads to products of that spin or to their complex. Reaching the triplet product needs a change of spin, and a saddle in that spin may lie lower."], "from_the_separate_reactants_to_the_saddle_without_tunnelling": {"enthalpy_at_298_K_kJ_per_mol": {"ωB97M-V": 141.1, "PBE0-D3(BJ)": 130.9, "r²SCAN-D4": 126.9, "ωB97M(2)": 139.5, "CCSD(T)": 136.3}, "agreement": "The 5 values agree on its sign. They span 14 kJ/mol, or 10% of ωB97M-V's.", "its_parts_kJ_per_mol": {"ωB97M-V electronic energy": 151.3, "spin–orbit shift": -3.9, "PBE0-D3(BJ) zero-point energy": -5.7, "heating to 298 K": -0.7}, "PBE0-D3(BJ)_entropy_at_298_K_J_per_mol_K": -4, "ωB97M-V_Gibbs_energy_at_1_bar_kJ_per_mol": {"298 K": 142, "500 K": 143, "700 K": 145}, "D3(BJ)_dispersion's_part_of_PBE0's_value_kJ_per_mol": -0.2}, "saddle_in_PBE0-D3(BJ)": {"imaginary_wavenumber_cm⁻¹": 734, "breaking": [{"bond": "Te–H", "length_Å": 1.9, "order": 0.46}, {"bond": "Te–S", "length_Å": 2.528, "order": 0.94}], "forming": [{"bond": "S–H", "length_Å": 1.552, "order": 0.53}], "moving_hydrogen's_intrinsic_charge_e": 0.13, "centre's_intrinsic_charge_e": -0.2, "atoms_Å": "Te 0.000 0.000 0.000; H -0.356 -1.770 0.590; S 0.886 -2.364 -0.128; H 1.609 -2.347 1.006"}}, "rates": {"method": "Transition-state theory for this one path, with no tunnelling or recrossing. It's capped where the step or its reverse would outrun the collisions of hard spheres 5 Å across. No saddle in the product's spin was searched, nor the crossing to it, so the real rate may be higher or lower by powers of ten. It's the forward rate alone, in the high-pressure limit, so a small molecule at a reactor's pressure can be far slower, and a surface far faster. The rates aren't checked against measurements, and an error of 10 kJ/mol changes one 8-fold at 300 °C. The methods share their entropies, whose error can be tenfold too, and isn't in the spread.", "200 °C": {"log10_of_the_rate_per_s": {"ωB97M-V": -2.8, "PBE0-D3(BJ)": -1.7, "r²SCAN-D4": -1.2, "ωB97M(2)": -2.6, "CCSD(T)": -2.3}, "spread_across_methods_in_powers_of_ten": 1.6, "in_ωB97M-V": {"set_by": "the saddle", "ΔH_kJ_per_mol": 140, "log10_of_the_prefactor_of_exp(−ΔH/RT)_per_s": 12.6}}, "300 °C": {"log10_of_the_rate_per_s": {"ωB97M-V": 0.0, "PBE0-D3(BJ)": 0.9, "r²SCAN-D4": 1.3, "ωB97M(2)": 0.1, "CCSD(T)": 0.4}, "spread_across_methods_in_powers_of_ten": 1.3, "in_ωB97M-V": {"set_by": "the saddle", "ΔH_kJ_per_mol": 139, "log10_of_the_prefactor_of_exp(−ΔH/RT)_per_s": 12.7}}, "400 °C": {"log10_of_the_rate_per_s": {"ωB97M-V": 1.9, "PBE0-D3(BJ)": 2.7, "r²SCAN-D4": 3.0, "ωB97M(2)": 2.0, "CCSD(T)": 2.3}, "spread_across_methods_in_powers_of_ten": 1.1, "in_ωB97M-V": {"set_by": "the saddle", "ΔH_kJ_per_mol": 139, "log10_of_the_prefactor_of_exp(−ΔH/RT)_per_s": 12.7}}}, "species": [{"species": "TeH(SH)", "name": "hydrido(sulfanyl)tellurium", "formula": "H2STe", "spin": "singlet", "starts_relaxed": {"by the learned potential": 24, "by DFT, until clearly higher": 3}, "in_PBE0-D3(BJ)": {"bonds_to_the_centre": [{"ligand": "H", "count": 1, "distances_Å": {"Te–H": 1.665}, "bond_order": 0.97, "relaxed_force_constant_N_per_m": 262, "ligand's_intrinsic_charge_e": -0.02}, {"ligand": "SH", "count": 1, "distances_Å": {"Te–S": 2.378}, "bond_order": 1.01, "relaxed_force_constant_N_per_m": 209, "ligand's_intrinsic_charge_e": -0.15}], "angles_degrees": {"H–Te–S": [96]}, "centre's_charge_e": {"intrinsic": 0.17, "Bader": 0.49}, "dipole_moment_D": 0.99, "highest_filled_level_eV": -6.7, "orbital_gap_eV": 4.86, "zero_point_energy_kJ_per_mol": 41.8, "entropy_at_298_K_J_per_mol_K": 286, "strongest_harmonic_infrared_bands_[cm⁻¹,km/mol]": [[368, 13], [659, 9], [788, 4], [2114, 47], [2694, 1]], "atoms_Å": "Te 0.000 0.000 0.000; H -1.382 -0.832 0.412; S 1.359 -1.925 -0.327; H 1.816 -2.023 0.933"}}, {"species": "Te", "name": "tellurium atom", "formula": "Te", "spin": "triplet", "⟨S²⟩_in_ωB97M-V": 2.003, "spins_tried": ["singlet", "triplet"], "electronic_energies_of_other_low_spins_over_this_one_kJ_per_mol": {"broken-symmetry singlet (a mixture of spins, with ⟨S²⟩ = 1.01 in ωB97M-V)": {"ωB97M-V": 29.7, "PBE0-D3(BJ)": 32.4, "r²SCAN-D4": 31.2, "ωB97M(2)": 35.5}}, "in_PBE0-D3(BJ)": {"centre's_intrinsic_spin_population": 2.0, "dipole_moment_D": 0.0, "highest_filled_level_eV": -6.29, "orbital_gap_eV": 2.26, "zero_point_energy_kJ_per_mol": 0.0, "entropy_at_298_K_J_per_mol_K": 183, "atoms_Å": "Te 0.000 0.000 0.000"}}, {"species": "H2S", "name": "hydrogen sulfide", "formula": "H2S", "smiles": "S", "spin": "singlet"}], "run_times": ["search over shapes, conformers and spins, with the learned potential OrbMol-v2, 2 runs (3 to 4 atoms): 17 to 22 s each on 4 vCPUs (AMD EPYC).", "PBE0-D3(BJ) relaxations and vibrations, in the DFT code, 3 runs (1 to 4 atoms): 8 to 84 s each on 4 vCPUs (AMD EPYC).", "single points in four functionals, with PBE0's charges and bond orders, in the DFT code, 5 runs (1 to 4 atoms): 10 to 55 s each on 4 vCPUs (AMD EPYC).", "PBE0 single points without and with spin–orbit coupling, in the DFT code, 4 runs (1 to 4 atoms): 3 to 10 s each on 4 vCPUs (AMD EPYC).", "CCSD(T) in a triple-zeta basis, and MP2 in a quadruple-zeta one, in the DFT code, 4 runs (1 to 4 atoms): 7 to 18 s each on 4 vCPUs (AMD EPYC).", "search for the saddle point, with the learned potential OrbMol-v2 (4 atoms): 35 s on 4 vCPUs (AMD EPYC).", "PBE0-D3(BJ) saddle search and vibrations, in the DFT code (4 atoms): 87 s on 4 vCPUs (AMD EPYC)."]}